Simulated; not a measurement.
{"material": "amorphous SiO₂/largely crystalline HfO₂ with an oxide layer of 50% W and 50% Zr", "family": "dipole layers between amorphous silica and largely crystalline hafnia", "design": {"dopant": "W", "codopant": "Zr", "share": 50}, "added_cations_1e14_per_cm2": {"W": 3.63, "Zr": 3.63}, "method": "Learned potentials made this structure. NEP89 quenched the two films, and PET-MAD relaxed them, and then, with every mass set to 25 u, melted the middle of the stack at 5000 K, held it at 3200 K for 4.5 ps, cooled it to 1400 K in 9 ps and then to 100 K, and relaxed it. r²SCAN at 500 eV (PAW, Γ point, dipole correction) then relaxed it for up to 12 steps, towards 0.12 eV/Å. Atoms tagged 0 stayed where the potentials put them, and those tagged 2 moved as one body. The undoped stacks' and crystalline oxides' values were calculated beforehand in the DFT code, with the same PAW files. A threshold shift is the vacuum step of a blank, which is the same stack with a layer of HfO₂, less this stack's.", "check_against_measurements": "This method missed its check: for six elements, differences between mean shifts were 0.32 V off, where 0.25 was allowed and predicting no change gives 0.44. That supports a large change's direction, and not its size. The other quantities are unchecked. No measured shift was compared for W. No measured shift was compared for Zr.", "limits": "There is no silicon channel, gate metal or fixed charge, and the layer was put at the interface by hand. The potentials have no explicit long-range electrostatics. PET-MAD's energies favour large dipoles more than r²SCAN's do, so it probably exaggerates differences between layers. The slab's free faces can set its gap. The melt's height is fixed by an assumed volume for each oxide, which the added thickness mostly repeats.", "note": "This is one small glass. Its step scatters from glass to glass by 0.6 to 1.2 V, depending on the layer, so only the mean of many is a prediction. A state's shares are as the DFT code divides it among the atoms, and another division would give other shares.", "zero_of_the_shifts": "The blank only adds HfO₂ to HfO₂, which should shift nothing, yet its vacuum step lies 0.26 ± 0.05 V from that of the stack with no layer, for an unknown cause. So the zero of these shifts is unsure by about that much, and those from the blank were mostly more negative than the measured ones. This layer's mean shift is negative from the blank and positive from the stack with no layer, so the calculation doesn't show which way it moves a threshold.", "threshold_shift_of_all_cells_V": {"mean": -0.053, "standard_error": 0.065, "cells": 128, "mean_from_the_stack_with_no_layer": 0.211}, "r2SCAN": {"vacuum_step_hafnia_less_silica_eV": -2.33, "slab_gap_eV": 3.354, "highest_filled_state_shares": {"O": 0.95, "Si": 0.05, "Hf": 0.0, "Zr": 0.0, "W": 0.0}, "lowest_empty_state_shares": {"O": 0.38, "Si": 0.0, "Hf": 0.02, "Zr": 0.09, "W": 0.51}, "threshold_shift_V": 0.811, "largest_force_left_eV_per_angstrom": 1.223, "dopants": {"W": {"effective_coordination_number": 4.03, "oxygen_bond_angstrom": 1.797, "share_of_its_oxygens_on_Si": 0.06, "share_of_its_oxygens_on_Hf": 0.35}, "Zr": {"effective_coordination_number": 4.43, "oxygen_bond_angstrom": 2.021, "share_of_its_oxygens_on_Si": 0.0, "share_of_its_oxygens_on_Hf": 0.41}}, "Si_O_Si_bridges": 48, "oxygens_on_one_Si": 1, "O_O_bonds": 0}, "structure_from_the_learned_potentials": {"cell_angstrom": [10.5, 10.5, 30.0], "elements": "O Si O Si O O O Si O O Si Si O O Si Si O Si O Si O O O O O O Si O O Si Si O Si O O O O O O O O O Si O Si Si Si Si O O O O O O O O Si Si O O O O Si Si O O Si O O O O Si O O Hf O Hf O O O O O O O Hf Hf O Hf O O O O O O O O O O O Hf O Hf O O O Hf Hf O Hf O Hf O O O O Hf O O O O O Hf Hf Hf O Hf O Hf O O O O O Hf Hf O Hf Hf Hf O Hf O Hf O O O O Zr O O W O W O O Zr O O Zr O Zr O O O W O W O O O O O", "tags": "1001101011100111000101100011100111001000000110010111100010001011001111101211211111111112221221112222222121112221222121212221111122212112222111221111111111111111111111111111", "positions_angstrom": [[1.972, 2.32, 12.25], [8.084, 5.656, 6.557], [2.458, 1.23, 7.753], [0.596, 1.517, 11.873], [4.07, 6.014, 9.845], [4.621, 7.228, 5.462], [2.53, 3.06, 9.798], [8.967, 0.831, 7.141], [4.208, 6.979, 12.209], [5.786, 7.954, 10.298], [2.929, 3.293, 11.353], [7.81, 8.662, 6.758], [7.625, 8.585, 8.392], [8.453, 6.765, 10.523], [3.161, 6.249, 11.167], [6.55, 9.129, 9.473], [8.011, 5.58, 8.185], [2.859, 3.557, 5.724], [8.404, 7.239, 6.23], [8.489, 6.674, 12.142], [5.014, 1.647, 7.2], [9.405, 7.886, 12.733], [9.858, 2.594, 11.918], [6.356, 9.006, 6.126], [0.539, 3.223, 7.922], [4.599, 8.04, 7.925], [5.981, 2.48, 11.274], [9.292, 4.333, 10.079], [6.889, 6.804, 12.507], [5.016, 5.669, 5.876], [3.93, 6.607, 8.352], [7.204, 9.994, 10.667], [1.244, 7.387, 9.19], [2.635, 4.846, 11.758], [9.648, 1.973, 6.193], [4.716, 5.544, 7.454], [0.892, 0.911, 10.378], [10.43, 6.488, 8.909], [6.643, 5.344, 5.792], [5.637, 10.237, 8.715], [2.336, 6.854, 8.109], [2.965, 3.714, 7.336], [6.07, 1.26, 8.347], [7.282, 3.405, 11.578], [5.655, 7.655, 11.885], [10.417, 3.417, 6.403], [4.815, 8.59, 6.396], [9.612, 9.521, 12.426], [9.85, 0.458, 8.436], [9.734, 9.483, 10.789], [8.218, 10.162, 12.973], [0.39, 9.0, 14.638], [1.884, 7.146, 10.694], [3.967, 4.629, 5.129], [7.546, 1.38, 7.7], [0.984, 8.976, 9.001], [6.808, 10.263, 12.219], [3.644, 0.997, 6.611], [3.87, 9.921, 6.181], [9.304, 4.615, 6.172], [4.522, 3.109, 11.605], [1.226, 3.705, 5.42], [9.057, 5.785, 9.395], [8.862, 3.823, 11.565], [8.76, 9.914, 6.354], [3.258, 1.998, 5.364], [0.109, 10.196, 9.629], [5.727, 9.088, 12.698], [5.986, 2.157, 9.683], [9.014, 5.165, 12.526], [0.218, 0.211, 12.781], [2.073, 2.758, 8.288], [10.007, 6.447, 16.067], [3.203, 9.097, 23.049], [8.375, 3.647, 19.174], [8.467, 7.442, 21.075], [1.451, 7.983, 23.335], [1.449, 7.806, 21.31], [3.163, 2.869, 19.408], [5.057, 10.498, 20.757], [6.601, 7.85, 19.312], [4.64, 5.474, 20.426], [6.642, 2.407, 19.216], [10.342, 7.875, 19.247], [3.198, 1.193, 20.631], [3.16, 6.825, 20.752], [9.968, 10.347, 18.932], [10.202, 0.07, 24.437], [8.45, 4.167, 24.864], [4.949, 4.167, 24.871], [3.362, 0.03, 18.941], [8.453, 1.362, 24.812], [1.454, 9.421, 24.861], [4.923, 7.873, 21.234], [9.882, 4.782, 19.959], [1.737, 5.423, 20.514], [10.201, 9.097, 23.048], [8.45, 9.419, 24.863], [4.951, 6.61, 24.814], [3.203, 5.317, 24.44], [10.198, 1.32, 22.853], [3.203, 0.066, 24.44], [1.448, 6.611, 24.806], [8.408, 10.309, 20.918], [1.447, 1.363, 24.81], [10.177, 1.037, 20.678], [10.407, 6.57, 20.725], [8.512, 2.438, 21.056], [6.702, 0.068, 24.44], [3.204, 3.847, 23.049], [8.45, 2.732, 23.338], [3.21, 8.023, 19.167], [6.697, 3.848, 23.05], [3.203, 1.32, 22.858], [4.952, 9.418, 24.867], [1.295, 3.794, 19.481], [6.696, 6.571, 22.858], [10.269, 2.392, 18.997], [6.699, 9.099, 23.048], [1.331, 2.474, 21.186], [10.201, 6.57, 22.853], [8.45, 7.983, 23.337], [6.7, 5.316, 24.442], [1.502, 9.5, 18.663], [4.944, 4.258, 17.672], [8.531, 8.868, 19.378], [1.635, 8.17, 17.034], [4.907, 9.156, 19.232], [1.454, 4.169, 24.863], [3.203, 6.57, 22.856], [4.955, 1.361, 24.816], [8.366, 2.896, 17.249], [8.453, 6.608, 24.807], [5.094, 3.726, 19.544], [6.498, 6.531, 20.764], [10.202, 3.845, 23.048], [4.951, 7.98, 23.338], [1.453, 2.732, 23.336], [10.202, 5.317, 24.436], [8.284, 4.788, 15.376], [6.774, 1.086, 20.72], [4.225, 6.617, 15.847], [4.95, 2.73, 23.34], [6.7, 1.322, 22.856], [2.661, 4.002, 15.294], [8.296, 8.267, 17.352], [8.182, 2.224, 14.367], [5.145, 8.264, 15.341], [1.582, 6.406, 14.617], [1.34, 0.37, 17.238], [8.306, 6.607, 16.573], [5.288, 9.2, 17.141], [6.915, 10.464, 16.746], [6.079, 1.188, 12.256], [1.458, 0.014, 20.577], [10.246, 1.444, 17.066], [6.276, 1.57, 16.462], [1.278, 4.586, 17.675], [0.866, 4.642, 15.772], [3.284, 8.869, 14.708], [4.363, 4.666, 15.869], [0.136, 2.812, 15.72], [5.848, 3.721, 14.909], [4.979, 2.47, 21.236], [1.709, 8.076, 15.246], [8.668, 0.259, 16.535], [7.491, 3.205, 15.564], [6.872, 6.973, 15.505], [6.658, 9.704, 15.14], [8.056, 5.5, 17.946], [6.919, 10.316, 18.732], [6.975, 4.716, 20.165]]}, "structure_after_r2SCAN": {"cell_angstrom": [10.5, 10.5, 30.0], "elements": "O Si O Si O O O Si O O Si Si O O Si Si O Si O Si O O O O O O Si O O Si Si O Si O O O O O O O O O Si O Si Si Si Si O O O O O O O O Si Si O O O O Si Si O O Si O O O O Si O O Hf O Hf O O O O O O O Hf Hf O Hf O O O O O O O O O O O Hf O Hf O O O Hf Hf O Hf O Hf O O O O Hf O O O O O Hf Hf Hf O Hf O Hf O O O O O Hf Hf O Hf Hf Hf O Hf O Hf O O O O Zr O O W O W O O Zr O O Zr O Zr O O O W O W O O O O O", "tags": "1001101011100111000101100011100111001000000110010111100010001011001111101211211111111112221221112222222121112221222121212221111122212112222111221111111111111111111111111111", "positions_angstrom": [[2.033, 2.398, 12.201], [8.084, 5.656, 6.557], [2.458, 1.23, 7.753], [0.641, 1.648, 11.785], [4.077, 6.055, 9.861], [4.621, 7.228, 5.462], [2.554, 3.144, 9.774], [8.967, 0.831, 7.141], [4.143, 7.099, 12.221], [5.745, 8.02, 10.311], [2.976, 3.37, 11.318], [7.81, 8.662, 6.758], [7.625, 8.585, 8.392], [8.39, 6.787, 10.483], [3.15, 6.31, 11.163], [6.568, 9.147, 9.48], [8.011, 5.58, 8.185], [2.859, 3.557, 5.724], [8.404, 7.239, 6.23], [8.411, 6.705, 12.098], [5.014, 1.647, 7.2], [9.255, 7.898, 12.717], [9.909, 2.719, 11.878], [6.356, 9.006, 6.126], [0.539, 3.223, 7.922], [4.599, 8.04, 7.925], [6.002, 2.515, 11.238], [9.297, 4.372, 10.045], [6.801, 6.765, 12.46], [5.016, 5.669, 5.876], [3.93, 6.607, 8.352], [7.268, 9.97, 10.685], [1.236, 7.396, 9.181], [2.675, 4.904, 11.78], [9.648, 1.973, 6.193], [4.716, 5.544, 7.454], [0.915, 1.004, 10.3], [10.43, 6.488, 8.909], [6.643, 5.344, 5.792], [5.637, 10.237, 8.715], [2.336, 6.854, 8.109], [2.965, 3.714, 7.336], [6.07, 1.26, 8.347], [7.295, 3.439, 11.53], [5.622, 7.698, 11.884], [10.417, 3.417, 6.403], [4.815, 8.59, 6.396], [9.723, 9.592, 12.663], [9.85, 0.458, 8.436], [9.871, 9.527, 10.947], [8.239, 10.265, 13.037], [-0.034, 9.205, 14.2], [1.856, 7.166, 10.696], [3.967, 4.629, 5.129], [7.546, 1.38, 7.7], [0.984, 8.976, 9.001], [6.87, 10.31, 12.222], [3.644, 0.997, 6.611], [3.87, 9.921, 6.181], [9.304, 4.615, 6.172], [4.565, 3.181, 11.575], [1.226, 3.705, 5.42], [9.046, 5.819, 9.382], [8.863, 3.881, 11.522], [8.76, 9.914, 6.354], [3.258, 1.998, 5.364], [0.118, 10.212, 9.672], [5.738, 9.133, 12.726], [5.987, 2.172, 9.663], [8.978, 5.21, 12.495], [0.265, 0.446, 12.748], [2.073, 2.758, 8.288], [9.764, 7.12, 15.976], [2.743, 9.748, 22.93], [7.93, 4.303, 19.055], [8.016, 8.114, 20.952], [0.991, 8.634, 23.215], [1.003, 8.456, 21.191], [2.713, 3.501, 19.314], [4.599, 11.148, 20.607], [6.153, 8.489, 19.18], [4.199, 6.121, 20.366], [6.188, 3.077, 19.1], [9.909, 8.532, 19.139], [2.751, 1.826, 20.5], [2.711, 7.483, 20.628], [9.505, 10.994, 18.822], [9.742, 0.721, 24.318], [7.99, 4.819, 24.744], [4.489, 4.818, 24.751], [2.906, 0.659, 18.8], [7.993, 2.013, 24.693], [0.994, 10.073, 24.742], [4.464, 8.544, 21.101], [9.43, 5.432, 19.848], [1.29, 6.102, 20.304], [9.741, 9.749, 22.928], [7.99, 10.071, 24.744], [4.491, 7.261, 24.694], [2.743, 5.968, 24.32], [9.738, 1.971, 22.733], [2.743, 0.718, 24.32], [0.988, 7.263, 24.687], [7.942, 10.974, 20.802], [0.987, 2.014, 24.69], [9.723, 1.689, 20.568], [9.963, 7.218, 20.603], [8.049, 3.108, 20.942], [6.242, 0.719, 24.32], [2.744, 4.499, 22.929], [7.99, 3.383, 23.218], [2.767, 8.649, 19.019], [6.237, 4.5, 22.93], [2.743, 1.972, 22.738], [4.492, 10.07, 24.747], [0.843, 4.427, 19.355], [6.236, 7.222, 22.738], [9.816, 3.02, 18.905], [6.239, 9.75, 22.928], [0.868, 3.118, 21.076], [9.741, 7.221, 22.734], [7.99, 8.634, 23.218], [6.24, 5.968, 24.322], [1.061, 10.103, 18.542], [4.421, 4.903, 17.588], [8.071, 9.524, 19.266], [1.246, 8.786, 16.836], [4.463, 9.801, 19.064], [0.994, 4.821, 24.744], [2.743, 7.222, 22.736], [4.495, 2.013, 24.696], [7.941, 3.48, 17.144], [7.993, 7.26, 24.688], [4.639, 4.388, 19.448], [6.038, 7.197, 20.646], [9.742, 4.497, 22.929], [4.491, 8.632, 23.219], [0.993, 3.383, 23.216], [9.742, 5.969, 24.317], [8.278, 5.344, 15.174], [6.308, 1.746, 20.592], [3.98, 7.181, 15.758], [4.49, 3.382, 23.22], [6.24, 1.974, 22.736], [2.247, 4.465, 15.252], [7.957, 8.82, 17.287], [7.752, 2.77, 14.269], [4.867, 8.793, 15.085], [1.418, 6.833, 14.561], [0.857, 0.908, 17.092], [8.035, 7.236, 16.416], [4.881, 9.78, 16.955], [6.374, 11.148, 16.594], [6.089, 1.21, 12.204], [1.004, 0.663, 20.43], [9.748, 1.979, 17.003], [5.744, 2.242, 16.341], [0.772, 5.117, 17.529], [0.417, 5.102, 15.608], [2.895, 9.297, 14.506], [3.956, 5.222, 15.754], [-0.305, 3.265, 15.615], [5.639, 4.537, 14.878], [4.531, 3.116, 21.12], [1.36, 8.518, 15.082], [8.15, 0.83, 16.455], [7.257, 3.899, 15.424], [6.659, 7.591, 15.295], [6.163, 10.41, 14.959], [7.659, 6.052, 17.696], [6.431, 10.964, 18.599], [6.53, 5.414, 19.98]]}, "run_times": ["melt and quench of 2 cells with the learned potential PET-MAD, 64 runs (172 atoms): 2,809 to 6,011 s each on 4 vCPUs (AMD EPYC, Intel Xeon).", "r²SCAN relaxation, 128 runs (172 atoms): 131 to 934 s each on 16 vCPUs (AMD EPYC, Intel Xeon).", "HSE06 single point, 4 runs (172 atoms): 763 to 1,164 s each on 16 vCPUs (Intel Xeon)."]}